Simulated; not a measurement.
{"formula": "LaHfSn", "space_group": "P4/nmm", "property": "electric field gradients and quadrupole couplings", "method": {"name": "r²SCAN", "program": "dft", "known_error": "In our tests on 74 crystals, none a known magnet or with a U, 83 quadrupole couplings lay typically 10% from the measured ones, but small ones can be far off, and in four salts with nearly degenerate d orbitals Fe's Mössbauer splittings were mostly 1.6 to 3 times too large."}, "notes": ["The gradients are for atoms at rest. Vzz is the tensor's principal value of largest size. A coupling is the size of eQVzz/h, for the isotope's tabulated quadrupole moment Q (Stone, IAEA, INDC(NDS)-0833, 2021).", "Spin–orbit coupling is left out, which can move the gradients at and beside Hf and Sn. In our tests it moved some heavy elements' by next to nothing, and Bi's in Bi₂Se₃ by over half.", "The remaining notes are on the crystal's structure and ground state.", "r²SCAN can give a metal moments that are too large, or that the real one lacks, and can choose the wrong order."], "caution": "Some of these results are doubtful; see the notes after them.", "values": {"sites": {"La": {"Vzz_1e21_V_per_m2": -2.94, "asymmetry": 0.0, "Vzz_axis": "along c (towards a neighbouring Sn)", "isotope": "139La", "quadrupole_coupling_size_MHz": 14.7, "highest_NQR_line_MHz": 3.14}, "Hf": {"Vzz_1e21_V_per_m2": -0.4, "asymmetry": 0.18, "isotope": "177Hf", "quadrupole_coupling_size_MHz": 33.0, "highest_NQR_line_MHz": 7.04}, "Sn": {"Vzz_1e21_V_per_m2": 1.93, "asymmetry": 0.0}}}, "structure": {"origin_choice": 2, "cell": {"a": 4.462, "c": 8.678}, "sites": [["La", "2c", 0.25, 0.25, 0.3487], ["Hf", "2a", 0.75, 0.25, 0], ["Sn", "2c", 0.25, 0.25, 0.761]], "relaxed_in": "r²SCAN", "starting_structure": "a calculated one from the Alexandria database"}, "ground_state": {"method": "r²SCAN", "program": "dft", "energy_above_hull_meV_per_atom": 69, "magnetic_order": "ferromagnetic", "kind_of_order_is_decided_in_this_method": false}, "notes_on_the_results": {"notes": ["At Hf and Sn, a coarser mesh of k-points may change the gradient by up to a quarter, or by 0.04 × 10²¹ V/m² where it is small.", "The gradients are those of the magnetic state, whose order, uneven filling of the orbitals or slight distortion can give a site a gradient or an asymmetry that the structure's symmetry forbids. Where it makes a site's atoms differ, the largest is given. Vzz runs from −2.94 to −2.46 at La and from +1.51 to +1.93 at Sn. An NQR line leaves out the hyperfine field of that order, which would split it.", "The remaining notes are on the crystal's structure and ground state.", "The magnetic order is undecided, since the lowest states are too close to rank with confidence."]}, "run_times": {"this_property": ["r²SCAN single point with electric field gradients, 2 runs (12 atoms, spin-polarised): 74 s (256 k-points) and 85 s (588 k-points) on 16 vCPUs (AMD EPYC)."]}}